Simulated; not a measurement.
{"formula": "Ba2In5P5", "space_group": "Pnma", "property": "surface energy and band edges", "of": {"face": "(0 0 1)", "termination": "P, with In at 0.73 Å beneath it as cut"}, "method": {"name": "r²SCAN+rVV10 on a slab, with HSE06 for the band edges that are marked so", "program": "dft", "known_error": "In our tests on ten faces, ionisation energies were on average 0.4 eV off in HSE06 and 0.8 in r²SCAN, and up to 1.1 and 1.7 too low (MgO), and seven faces' affinities 0.3 and 0.4 eV off on average, and up to 0.9 and 1.2; the surface energy is untested."}, "notes": ["The cut isn't flat, but goes round some atoms.", "The cut breaks 8.3 Ba–P (3.27 to 3.32 Å) and 5.5 In–P (2.61 to 2.67 Å) bonds per nm², for the two new faces together.", "The slab is bare and stoichiometric. A learned potential (PET-OMat) chose its cut and starting positions, from which r²SCAN+rVV10 relaxed it, with its middle held. A reconstruction may have been missed."], "caution": "The crystal's structure or ground state is in some doubt; see the notes after the results.", "values": {"surface_energy_J_per_m2": 0.87, "ionisation_energy_eV": 4.62, "electron_affinity_eV": 4.03, "ionisation_energy_hse06_eV": 4.72, "electron_affinity_hse06_eV": 3.86, "gap_at_face_eV": 0.59, "tensile_surface_stress_averaged_over_directions_N_per_m": 0.2, "outer_atoms_move_out_from_slab_middle_A": {"P": 0.12}}, "structure": {"cell": {"a": 17.316, "b": 4.17, "c": 17.519}, "sites": [["Ba", "4c", 0.0196, 0.25, 0.1216], ["Ba", "4c", 0.0415, 0.25, 0.63], ["In", "4c", 0.1576, 0.25, 0.3102], ["In", "4c", 0.1717, 0.25, 0.9412], ["In", "4c", 0.2897, 0.25, 0.6258], ["In", "4c", 0.3134, 0.25, 0.2767], ["In", "4c", 0.3298, 0.25, 0.9725], ["P", "4c", 0.084, 0.25, 0.4412], ["P", "4c", 0.1046, 0.25, 0.8088], ["P", "4c", 0.3025, 0.25, 0.1249], ["P", "4c", 0.3849, 0.25, 0.5116], ["P", "4c", 0.3917, 0.25, 0.7353]], "relaxed_in": "r²SCAN+rVV10", "starting_structure": "a measured one from the Crystallography Open Database", "slab": {"atoms": 96, "thickness_A": 35.0, "surface_cell": {"a": 4.17, "b": 17.32, "gamma": 90.0}}}, "ground_state": {"method": "r²SCAN+rVV10", "program": "dft", "energy_above_hull_meV_per_atom": 0, "magnetic_order": "none"}, "notes_on_the_results": {"notes": ["Another cut of this face gives 0.78 J/m², as the mean of its two sides.", "The remaining notes are on the crystal's structure and ground state.", "At its size, the gap in r²SCAN+rVV10 is typically 20 to 40% too narrow, by our tests, and can be under half the real one."]}, "run_times": {"this_property": ["The learned potential PET-OMat, first guess at the structure, which DFT may not use (48 atoms): 15 s on 4 vCPUs (AMD EPYC).", "The learned potential PET-OMat, screening and relaxations of candidate slabs, 4 runs: from 2.3 min (at most 128 atoms, 1 face) to 11 min (at most 200 atoms, 4 faces) on 16 vCPUs (AMD EPYC), summing to 25 min.", "r²SCAN+rVV10 relaxation in a fixed cell, 7 runs (cell with vacuum): from 55 s (48 atoms, 12 k-points, 6 steps) to 3.7 min (96 atoms, 12 k-points, 6 steps) on 16 vCPUs (AMD EPYC), summing to 17 min.", "r²SCAN+rVV10 relaxation in a fixed cell (48 atoms, 12 k-points, cell with vacuum, 4 steps): 5 s on one H100 GPU.", "r²SCAN+rVV10 single point, 2 runs: 4 s (48 atoms, 35 k-points) and 5 s (96 atoms, 7 k-points, cell with vacuum) on one H100 GPU.", "r²SCAN+rVV10 single point, 12 runs: from 13 s (48 atoms, 4 k-points, cell with vacuum) to 9.7 min (96 atoms, 52 k-points, cell with vacuum) on 16 vCPUs, summing to 24 min.", "r²SCAN+rVV10 single point, 4 runs (48 atoms): from 44 s (28 k-points) to 1.8 min (14 k-points, cell with vacuum) on 4 vCPUs, summing to 4.9 min.", "r²SCAN+rVV10 single point with band energies, 5 runs: from 22 s (48 atoms, 24 k-points, bands at 1 k-point) to 7.4 min (144 atoms, 7 k-points, bands at 15 k-points, cell with vacuum) on 16 vCPUs, summing to 23 min.", "HSE06 single point with band energies (48 atoms, 5 k-points, bands at 1 k-point): 36 s on 32 vCPUs (AMD EPYC).", "HSE06 single point, 4 runs (4 k-points, cell with vacuum): from 74 s (48 atoms) to 11 min (96 atoms) on 16 vCPUs (AMD EPYC), summing to 16 min.", "Together these used 29 vCPU-hours and 13 s of an H100.", "These runs were for 4 cuts of its faces together."]}}